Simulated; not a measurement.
{"formula": "FeCr2O4", "space_group": "Fd-3m", "property": "the elastic constants, and the bulk, shear and Young's moduli", "method": {"name": "small strains, starting from the crystal as relaxed in PBE+D3", "program": "our DFT code", "run_in": "PBE+D3", "as_run": ["Our DFT code strained the relaxed crystal, in PBE+D3."], "in_general": "The cell is strained slightly along each independent direction, its atoms are relaxed, and the elastic constants are read from the stresses, in the ground state's own method and magnetic order. The moduli are Hill's means for a dense polycrystal at 0 K. They say how a perfect crystal gives at first, and nothing of when it yields or breaks. Our DFT code, VASP or ABINIT gives the forces and stresses, and our own scripts fit the constants to them. Outside our DFT code they also relax the atoms, and they correct VASP's stress for its cutoff.", "caveats": ["The ground state's runs didn't search the filling of the open d or f shell, so a state of lower energy, perhaps with a gap, may have been missed."]}, "notes": ["Our DFT code strained the relaxed crystal, in PBE+D3."], "caution": "Some of these results are doubtful; see the notes after them.", "structure": {"origin_choice": 2, "cell": {"a": 8.324}, "sites": [["Fe", "8a", 0.125, 0.125, 0.125], ["Cr", "16d", 0.5, 0.5, 0.5], ["O", "32e", 0.2606, 0.2606, 0.2606]], "relaxed_in": "PBE+D3", "starting_structure": "a measured one from the Crystallography Open Database"}, "values": {"bulk_modulus_in_GPa": 186, "shear_modulus_in_GPa": 59, "Young's_modulus_in_GPa": 159}, "notes_on_the_results": {"notes": ["Elastic constants in GPa (atoms relaxed under strains of about 2%, averaged over magnetic domains): C₁₁ = 244, C₁₂ = 157, C₄₄ = 71.5.", "A polycrystal, by Hill's mean: bulk modulus 186 GPa, shear modulus 58.5 GPa, Young's modulus 159 GPa, Poisson's ratio 0.36."], "on_the_method": {"caveats": ["D3's coefficients change steeply with this crystal's size, which may have given it a false cell, energy, modulus or magnetic order."]}}, "run_times": {"this_calculation": ["Our DFT code, PBE+D3 relaxation in a fixed cell for the elastic constants, 5 runs (14 atoms, 12×12×12 k-mesh, spin-polarised): from 68 s (3 steps) to 4.0 min (5 steps) on 16 vCPUs (AMD EPYC), summing to 15 min."]}}